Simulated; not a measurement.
{"formula": "AlCl4", "space_group": "C2/m", "property": "Bader charges", "method": {"name": "r²SCAN+rVV10, with Bader's analysis of the density", "program": "our DFT code", "known_error": "In our tests on over 100 crystals, our DFT code's and VASP's mean charges of an element differed by 0.01 e in the median, and by about 0.3 e at most, in perchlorates, where our DFT code's match a calculation with all the electrons."}, "notes": ["Sites are numbered by element in the order of the structure's list, and are given only where an element's atoms differ by 0.05 e or more.", "A Bader charge is not an oxidation state: in a salt it's usually smaller, and in an alloy it also counts how the atoms share the space.", "Our own script averages the atoms' charges, and gives any maximum of the density on a bond between two like atoms of a non-metal or metalloid to those atoms.", "The remaining notes are on the crystal's structure and ground state.", "The gap of a halide in r²SCAN+rVV10 is typically 25 to 35% too narrow, by our tests."], "structure": {"cell": {"a": 5.929, "b": 10.241, "c": 8.889, "beta": 100.37}, "sites": [["Al", "4g", 0, 0.1673, 0], ["Cl", "4i", 0.1029, 0, 0.8495], ["Cl", "4i", 0.3381, 0, 0.5157], ["Cl", "8j", 0.1386, 0.3209, 0.8477]], "relaxed_in": "r²SCAN+rVV10", "starting_structure": "a calculated one from the Open Quantum Materials Database"}, "values": {"mean_charges_e": {"Al": 2.48, "Cl": -0.62}, "charges_of_unlike_sites_e": {"Cl1": -0.83, "Cl2": 0.0, "Cl3": -0.82}, "mean_basin_volumes_Å3": {"Al": 4.1, "Cl": 28.9}}, "ground_state": {"method": "r²SCAN+rVV10", "program": "our DFT code", "energy_above_hull_meV_per_atom": 33, "magnetic_order": "none"}, "notes_on_the_results": {"notes": ["The basins leave out 10% of the cell, where the density is under 0.001 electrons per bohr³."]}, "run_times": {"this_property": ["Our DFT code, r²SCAN+rVV10 single point with Bader charges (10 atoms, 160 k-points): 12 s on 16 vCPUs (Intel Xeon)."]}}